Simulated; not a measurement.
{"formula": "Pd8GeBi2", "space_group": "C2/m", "property": "optical response and colour of a metal", "method": {"name": "r²SCAN", "program": "dft", "known_error": "In our tests on 21 metals, its reflectance near 633 nm missed the measured one by 4 percentage points in the median, but by 19 to 28 in copper, TiN and AuAl₂, and in an earlier test by 38 in VN."}, "notes": ["The spectrum is that of independent particles, without local fields or spin–orbit coupling. The free electrons' damping isn't calculated, but taken as 0.1 eV. The transitions between bands are smeared by 0.1 eV, and their lifetimes, which would smooth peaks and dips, are left out.", "A reflectance is a flat surface's at normal incidence, and the colour is that of its mirror reflection in daylight. They and ε are means over polarisations. The film is free-standing and has that mean ε, and the sunlight is AM1.5G. The sphere is far smaller than the wavelength, and a value for a range is a mean over photon energy.", "The lowest plasmon is taken as the first energy at which ε₁ rises through zero with an ε₂ under 2, or under 5 if that zero is sharp."], "values": {"unscreened_plasma_energy_of_free_electrons_eV": 3.99, "least_unscreened_plasma_energy_over_polarisations_eV": 3.37, "polarisation_of_plasmon_and_onset": "in the direction in which the crystal conducts best", "lowest_plasmon_eV": null, "interband_onset_eV": null, "reflectance_percent": {"450 nm": 51, "550 nm": 57, "633 nm": 60, "650 nm": 60}, "permittivity_at_633_nm": {"ε1": -6.0, "ε2": 19}, "interband_ε2": {"0.5 eV": 90, "0.75 eV": 62, "1 eV": 45, "1.25 eV": 31, "1.5 eV": 26, "2 eV": 18, "3 eV": 11, "5 eV": 6.9}, "plasmonic_quality_−ε1/ε2_at_633_nm": 0.32, "colour_CIELAB": {"L*": 80, "a*": 1, "b*": 6, "C*": 6}, "sunlight_absorbed_by_an_opaque_piece_percent": 37, "daylight_through_a_10_nm_film_percent": 27, "width_of_hyperbolic_range_eV": 0.0, "absorption_of_a_small_sphere_in_water_um2_per_um3": {"400 to 700 nm": 19, "700 to 1350 nm": 4.6}, "mean_interband_ε2_from_800_to_2500_nm": 47}, "structure": {"cell": {"a": 14.88, "b": 4.349, "c": 5.992, "beta": 105.01}, "sites": [["Pd", "4i", 0.0833, 0, 0.4216], ["Pd", "4i", 0.155, 0, 0.9223], ["Pd", "4i", 0.3326, 0, 0.7878], ["Pd", "4i", 0.4772, 0, 0.2222], ["Ge", "2a", 0, 0, 0], ["Bi", "4i", 0.3067, 0, 0.3255]], "relaxed_in": "r²SCAN", "starting_structure": "a calculated one from the Alexandria database"}, "ground_state": {"method": "r²SCAN", "program": "dft", "energy_above_hull_meV_per_atom": 40, "magnetic_order": "none"}, "notes_on_the_results": {"notes": ["The free electrons' plasma energy is 3.99 eV (4.5 along b, 4.1 perpendicular to the ab plane and 3.4 along a). The plasmon is given for light polarised in the direction in which the crystal conducts best. That polarisation's ε₁ first rises through zero at 6.97 eV, but with an ε₂ of 4.1 that is too damped to count as a plasmon. With such a loss a zero counts only if its width is under a fifth of its energy, and this one's width is 4.54 eV. That polarisation has no plasmon up to 24 eV.", "For light polarised in the direction in which the crystal conducts best, the ε₂ of the transitions between bands is already over 1 at 0.3 eV, the lowest energy that is looked at, so no onset is given.", "At 633 nm, depending on the polarisation, the reflectance runs from 58 to 62%, a contrast of 4 points.", "The absorption of a small sphere of it in water has no strong, clear peak between 0.5 and 5 eV, but rises to 67 μm² per μm³ by 5 eV. The sphere's plasmon needs ε₁ near −3.5 and a small ε₂.", "From 6.98 eV to 7.63 eV, ε₁ is negative for one polarisation and positive for another, and that is the widest of several such stretches. But to count as hyperbolic it has to be larger in size than ε₂ in both, and no such range is 0.05 eV wide. Within that stretch it comes nearest at 7.20 eV, where ε is −0.45 + 4.1i at 44° from a and 0.32 + 4.3i along b."]}, "run_times": {"this_property": ["r²SCAN single point with independent-particle optics (11 atoms, 360 k-points, 180-point k-mesh for the optics, 192 bands, k·p interpolation between the k-points): 83 s on 16 vCPUs (Intel Xeon)."]}}